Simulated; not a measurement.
{"formula": "Ag2HfS3", "space_group": "C2/m", "property": "effective masses", "method": {"name": "r²SCAN without spin–orbit coupling or phonons, as the bare bands' conductivity masses, averaged over each edge's carriers at 300 K", "program": "The DFT code and BoltzTraP2 26.3.1", "known_error": "In our tests against HSE06 with spin–orbit coupling, r²SCAN's mean masses were 8% off for the electrons of 12 semiconductors and 13% off for the holes of nine, which were mostly too light."}, "notes": ["A carrier's mass is the harmonic mean over directions.", "The distance to the next band is the least at one k-point, among the states within 0.1 eV of the edge.", "Coordinates of k are in the reciprocal axes of the conventional cell.", "The remaining notes are on the crystal's structure and ground state.", "r²SCAN puts Cu's and Ag's filled d levels too high, so such a compound's gap is typically 0.6 to 1.1 eV too narrow, and can close."], "caution": "The crystal's structure or ground state is in some doubt; see the notes after the results.", "values": {"electron_mass_mₑ": 1.3, "electron_masses_by_direction_mₑ": {"at 2° from the normal to the bc plane": 0.96, "at 2° from c": 1.5, "along b": 1.8}, "electron_density_of_states_mass_mₑ": 4.1, "effective_density_of_conduction_states_at_300_K_per_cm3": 2.1e+20, "conduction_bottom_at": "near k = (0, 0.87, 0)", "distance_to_the_next_conduction_band_eV": 0.1, "hole_mass_mₑ": 0.67, "hole_masses_by_direction_mₑ": {"along b": 0.5, "at 3° from the normal to the bc plane": 0.68, "at 3° from c": 0.98}, "hole_density_of_states_mass_mₑ": 1.1, "effective_density_of_valence_states_at_300_K_per_cm3": 2.8e+19, "valence_top_at": "zone-boundary point k = (0, 1, 0)", "distance_to_the_next_valence_band_eV": 0.09}, "structure": {"cell": {"a": 6.581, "b": 11.407, "c": 6.738, "beta": 109.05}, "sites": [["Ag", "2a", 0, 0, 0], ["Ag", "2d", 0, 0.5, 0.5], ["Ag", "4g", 0, 0.3459, 0], ["Hf", "4h", 0, 0.1697, 0.5], ["S", "4i", 0.2122, 0, 0.7308], ["S", "8j", 0.2417, 0.1819, 0.2705]], "relaxed_in": "r²SCAN", "starting_structure": "a calculated one from the Alexandria database"}, "ground_state": {"method": "r²SCAN", "program": "dft", "energy_above_hull_meV_per_atom": 58, "magnetic_order": "none"}, "notes_on_the_results": {"notes": ["The remaining notes are on the crystal's structure and ground state.", "Another structure of this formula, a measured one (COD 1509813) in space group Cmce, lies 51 meV per atom below the crystal."]}, "run_times": {"this_property": ["r²SCAN single point with band energies, 5 runs (12 atoms, 36 k-points): from 9 s (bands at 77 k-points) to 26 s (bands at 320 k-points) on 16 vCPUs (AMD EPYC), summing to 90 s.", "r²SCAN single point with band energies (12 atoms, 36 k-points, bands at 1 k-point): 10 s on 4 vCPUs (AMD EPYC).", "BoltzTraP2, band interpolation and Boltzmann transport (12 atoms, 5 bands, 591 irreducible k-points): 7 s on 4 vCPUs (AMD EPYC).", "Together these used 25 vCPU-minutes."]}}